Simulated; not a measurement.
{"formula": "Y2Pt6Ga", "space_group": "C2/m", "property": "electric field gradients and quadrupole couplings", "method": {"name": "r²SCAN", "program": "dft", "known_error": "These runs use's own PAW data, which differ from the ground state's."}, "notes": ["The gradients are for atoms at rest. Vzz is the tensor's principal value of largest size. A coupling is the size of eQVzz/h, for the isotope's tabulated quadrupole moment Q (Stone, IAEA, INDC(NDS)-0833, 2021). A site's number counts its element's sites in the structure's order.", "Spin–orbit coupling is left out, which can move the gradients at and beside Pt. In our tests it moved some heavy elements' by next to nothing, and Bi's in Bi₂Se₃ by over half."], "caution": "Some of these results are doubtful; see the notes after them.", "values": {"sites": {"Y": {"Vzz_1e21_V_per_m2": 3.3, "asymmetry": 0.09}, "Pt1": {"Vzz_1e21_V_per_m2": -16.1, "asymmetry": 0.98}, "Pt2": {"Vzz_1e21_V_per_m2": -23.1, "asymmetry": 0.6, "Vzz_axis": "at 54° to its shortest bond (to Ga)"}, "Ga": {"Vzz_1e21_V_per_m2": -8.48, "asymmetry": 0.16, "isotope": "69Ga", "quadrupole_coupling_size_MHz": 35.1, "highest_NQR_line_MHz": 17.6}}}, "structure": {"cell": {"a": 9.598, "b": 5.58, "c": 6.252, "beta": 103.93}, "sites": [["Y", "4i", 0.3548, 0, 0.1387], ["Pt", "4i", 0.1203, 0, 0.691], ["Pt", "8j", 0.1342, 0.258, 0.3105], ["Ga", "2a", 0, 0, 0]], "relaxed_in": "r²SCAN", "starting_structure": "a calculated one from the Alexandria database"}, "ground_state": {"method": "r²SCAN", "program": "dft", "energy_above_hull_meV_per_atom": 0, "magnetic_order": "none"}, "notes_on_the_results": {"notes": ["By Löwdin's projections in the DFT code, Pt1's d orbitals hold 9.01 electrons, and dxy + dx²−y² − (dxz + dyz)/2 − dz² is +0.07, with z along the axis of Vzz; Pt2's d orbitals hold 9.04 electrons, and dxy + dx²−y² − (dxz + dyz)/2 − dz² is +0.10, with z along the axis of Vzz. These counts move charge from anions to cations, so they compare only between sites with like neighbours, and to about 0.03 electron. A positive imbalance makes Vzz more positive, but uneven p orbitals, which aren't counted, often outweigh it.", "The gradient at Pt1 and Pt2 is what is left of large parts that cancel.", "At Y and Ga, a coarser mesh of k-points may change the gradient by up to a quarter, or by 0.04 × 10²¹ V/m² where it is small.", "We haven't compared a gradient at Pt1 and Pt2 with measurement, so the known error doesn't cover it.", "Where the asymmetry is near 1, Vzz's sign and axis say little."]}, "run_times": {"this_property": ["r²SCAN single point with electric field gradients (9 atoms, 2,475 k-points): 83 s on 16 vCPUs (Intel Xeon).", "r²SCAN single point with electric field gradients on a coarser k-mesh as a check (9 atoms, 1,280 k-points): 3.7 min on 4 vCPUs (Intel Xeon).", "r²SCAN single point (9 atoms, 540 k-points): 16 s on 16 vCPUs (AMD EPYC).", "Together these used 41 vCPU-minutes."]}}